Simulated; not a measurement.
{"material": "amorphous Be₀.₇Y₀.₃O₁.₁₅ on GaN", "family": "amorphous insulators on GaN and silicon carbide", "design": {"channel": "GaN", "host": "Be", "guest": "Y", "share": 0.3, "nitrogen": 0}, "what": "one periodic stack of amorphous Be₀.₇Y₀.₃O₁.₁₅ and GaN(0001), with two interfaces", "formula": "Be42Ga120Y18H18N120O78", "method": "Quenched from the melt with the learned potential PET-MAD, and partly relaxed in r²SCAN with the channel's inner planes held. The barriers use this stack's line-up, HSE06 edges for the channel, and dielectric-dependent PBE0 edges for the vibrating glass. The channel is two mirrored halves, whose backs are capped with hydrogen and face each other across a gap.", "check_against_measurements": {"summary": "Barriers for holes were compared with 18 photoemission values from three groups, mostly of simple oxides on GaN. A change of insulator within one group's values was 0.63 eV off, against 1.03 eV for predicting no change, but among the metal oxides alone it was hardly better than predicting no change. Barriers for electrons failed the same check (1.6 eV off, no better than no change), and oxynitrides, the interface's own dipole and the other properties are unchecked.", "properties": {"barrier for holes": {"bar": "missed, with an error in a change of 0.63 eV, where 0.5 was allowed and predicting no change gives 1.03", "least_change_taken_as_resolved": "0.65 eV"}}, "failed": {"barrier for electrons": "an error in a change of 1.63 eV, against a bar of 0.50 and 1.60 for predicting no change"}}, "known_limit": "Against 12 measured cases on GaN and SiC, ten of this method's conduction edges were within about 0.8 eV, as often high as low. MgO's was about 3 eV too low, and that of an oxide of Al and Ti 1.5 eV too high. So a change in the barrier for electrons between insulators was no better than predicting none.", "caveats": ["By our own rule, a cell is partly crystallised if its cations' strongest Bragg peak is over half a perfect crystal's. Glassy ones have 0.15 to 0.4 of it, and some lie between.", "The hybrid's gaps of these glasses can miss those of real films by about 2 eV either way. Silica's is 9.9 eV against a measured 8.9 (Afanas'ev and Stesmans, 2000), and MgO's barriers on GaN are 2.3 eV for holes and 0.1 for electrons, against a measured 1.2 and 2.8 (Supardan and colleagues, 2019)."], "quench_ps": 13.8, "partly_crystallised": false, "strongest_bragg_peak_of_the_cations": 0.15, "barriers_ev": {"electrons": 2.514, "holes": 1.272}, "r2scan_gap_at_one_k_point_ev": 2.261, "largest_force_left_ev_angstrom": 0.096, "structure_from_learned_potential": {"lattice_angstrom": [[9.567, 5.524, 0.0], [-9.567, 5.524, 0.0], [0.0, 0.0, 44.863]], "sites_fractional": [["Ga", 0.004, 0.4978, 0.6253], ["Ga", 0.1698, 0.8313, 0.6244], ["Ga", 0.0003, 0.9931, 0.6262], ["Ga", 0.1661, 0.3286, 0.6252], ["Ga", 0.3333, 0.6597, 0.6251], ["Ga", 0.3479, 0.1638, 0.6282], ["Ga", 0.503, 0.499, 0.6257], ["Ga", 0.6688, 0.8256, 0.6222], ["Ga", 0.5013, 0.9892, 0.6233], ["Ga", 0.6759, 0.3264, 0.6247], ["Ga", 0.8351, 0.6619, 0.6259], ["Ga", 0.829, 0.1573, 0.6242], ["N", 0.1701, 0.664, 0.6105], ["N", 0.3367, 0.9964, 0.611], ["N", 0.1736, 0.1615, 0.6142], ["N", 0.3343, 0.4932, 0.6109], ["N", 0.4999, 0.8229, 0.6101], ["N", 0.508, 0.3336, 0.6124], ["N", 0.6696, 0.6603, 0.61], ["N", 0.8361, 0.9948, 0.6103], ["N", 0.6655, 0.1586, 0.6093], ["N", 0.838, 0.4981, 0.6115], ["N", 0.0008, 0.8292, 0.611], ["N", 0.9965, 0.3272, 0.6111], ["Ga", 0.1672, 0.6664, 0.5674], ["Ga", 0.3335, 0.0, 0.5676], ["Ga", 0.168, 0.1657, 0.5688], ["Ga", 0.3337, 0.4993, 0.5676], ["Ga", 0.4994, 0.8317, 0.5668], ["Ga", 0.5008, 0.3334, 0.5683], ["Ga", 0.6671, 0.6652, 0.567], ["Ga", 0.8342, 0.9998, 0.5671], ["Ga", 0.6667, 0.166, 0.5666], ["Ga", 0.8342, 0.5003, 0.5677], ["Ga", 0.9997, 0.8327, 0.5677], ["Ga", 0.9994, 0.3329, 0.5676], ["N", 0.0, 0.5, 0.5533], ["N", 0.1667, 0.8333, 0.5533], ["N", 0.0, 0.0, 0.5533], ["N", 0.1667, 0.3333, 0.5533], ["N", 0.3333, 0.6667, 0.5533], ["N", 0.3333, 0.1667, 0.5533], ["N", 0.5, 0.5, 0.5533], ["N", 0.6667, 0.8333, 0.5533], ["N", 0.5, 0.0, 0.5533], ["N", 0.6667, 0.3333, 0.5533], ["N", 0.8333, 0.6667, 0.5533], ["N", 0.8333, 0.1667, 0.5533], ["Ga", 0.0, 0.5, 0.5096], ["Ga", 0.1667, 0.8333, 0.5096], ["Ga", 0.0, 0.0, 0.5096], ["Ga", 0.1667, 0.3333, 0.5096], ["Ga", 0.3333, 0.6667, 0.5096], ["Ga", 0.3333, 0.1667, 0.5096], ["Ga", 0.5, 0.5, 0.5096], ["Ga", 0.6667, 0.8333, 0.5096], ["Ga", 0.5, 0.0, 0.5096], ["Ga", 0.6667, 0.3333, 0.5096], ["Ga", 0.8333, 0.6667, 0.5096], ["Ga", 0.8333, 0.1667, 0.5096], ["N", 0.1667, 0.6667, 0.4954], ["N", 0.3333, 1.0, 0.4954], ["N", 0.1667, 0.1667, 0.4954], ["N", 0.3333, 0.5, 0.4954], ["N", 0.5, 0.8333, 0.4954], ["N", 0.5, 0.3333, 0.4954], ["N", 0.6667, 0.6667, 0.4954], ["N", 0.8333, 1.0, 0.4954], ["N", 0.6667, 0.1667, 0.4954], ["N", 0.8333, 0.5, 0.4954], ["N", 0.0, 0.8333, 0.4954], ["N", 1.0, 0.3333, 0.4954], ["Ga", 0.1667, 0.6667, 0.4517], ["Ga", 0.3333, 1.0, 0.4517], ["Ga", 0.1667, 0.1667, 0.4517], ["Ga", 0.3333, 0.5, 0.4517], ["Ga", 0.5, 0.8333, 0.4517], ["Ga", 0.5, 0.3333, 0.4517], ["Ga", 0.6667, 0.6667, 0.4517], ["Ga", 0.8333, 1.0, 0.4517], ["Ga", 0.6667, 0.1667, 0.4517], ["Ga", 0.8333, 0.5, 0.4517], ["Ga", 0.0, 0.8333, 0.4517], ["Ga", 1.0, 0.3333, 0.4517], ["N", 0.0, 0.5, 0.4375], ["N", 0.1667, 0.8333, 0.4375], ["N", 0.0, 0.0, 0.4375], ["N", 0.1667, 0.3333, 0.4375], ["N", 0.3333, 0.6667, 0.4375], ["N", 0.3333, 0.1667, 0.4375], ["N", 0.5, 0.5, 0.4375], ["N", 0.6667, 0.8333, 0.4375], ["N", 0.5, 0.0, 0.4375], ["N", 0.6667, 0.3333, 0.4375], ["N", 0.8333, 0.6667, 0.4375], ["N", 0.8333, 0.1667, 0.4375], ["Ga", 0.0, 0.5, 0.3938], ["Ga", 0.1667, 0.8333, 0.3938], ["Ga", 0.0, 0.0, 0.3938], ["Ga", 0.1667, 0.3333, 0.3938], ["Ga", 0.3333, 0.6667, 0.3938], ["Ga", 0.3333, 0.1667, 0.3938], ["Ga", 0.5, 0.5, 0.3938], ["Ga", 0.6667, 0.8333, 0.3938], ["Ga", 0.5, 0.0, 0.3938], ["Ga", 0.6667, 0.3333, 0.3938], ["Ga", 0.8333, 0.6667, 0.3938], ["Ga", 0.8333, 0.1667, 0.3938], ["N", 0.1667, 0.6667, 0.3796], ["N", 0.3333, 1.0, 0.3796], ["N", 0.1667, 0.1667, 0.3796], ["N", 0.3333, 0.5, 0.3796], ["N", 0.5, 0.8333, 0.3796], ["N", 0.5, 0.3333, 0.3796], ["N", 0.6667, 0.6667, 0.3796], ["N", 0.8333, 1.0, 0.3796], ["N", 0.6667, 0.1667, 0.3796], ["N", 0.8333, 0.5, 0.3796], ["N", 0.0, 0.8333, 0.3796], ["N", 1.0, 0.3333, 0.3796], ["H", 0.3333, 1.0, 0.3568], ["H", 0.1667, 0.1667, 0.3568], ["H", 0.3333, 0.5, 0.3568], ["H", 0.5, 0.8333, 0.3568], ["H", 0.6667, 0.6667, 0.3568], ["H", 0.6667, 0.1667, 0.3568], ["H", 0.8333, 0.5, 0.3568], ["H", 0.0, 0.8333, 0.3568], ["H", 1.0, 0.3333, 0.3568], ["Ga", 0.9994, 0.5019, 0.0022], ["Ga", 0.1639, 0.8375, 0.9992], ["Ga", 0.997, 0.9975, 0.9969], ["Ga", 0.1698, 0.3396, 0.9985], ["Ga", 0.339, 0.67, 0.0022], ["Ga", 0.3386, 0.1761, 0.0003], ["Ga", 0.5028, 0.5021, 0.0023], ["Ga", 0.6661, 0.8345, 0.9992], ["Ga", 0.4948, 0.002, 0.0011], ["Ga", 0.6678, 0.3355, 0.0005], ["Ga", 0.8354, 0.6683, 0.0027], ["Ga", 0.8363, 0.1713, 0.9996], ["N", 0.1687, 0.6714, 0.0132], ["N", 0.3277, 0.0033, 0.0147], ["N", 0.1645, 0.1682, 0.0118], ["N", 0.3347, 0.501, 0.0151], ["N", 0.5034, 0.839, 0.015], ["N", 0.5037, 0.3359, 0.0161], ["N", 0.6692, 0.6715, 0.0149], ["N", 0.8333, 0.0018, 0.0128], ["N", 0.6673, 0.1678, 0.0134], ["N", 0.8337, 0.5001, 0.0157], ["N", 0.001, 0.8371, 0.0149], ["N", 0.0023, 0.3365, 0.015], ["Ga", 0.167, 0.6678, 0.0578], ["Ga", 0.3322, 0.0004, 0.0579], ["Ga", 0.1658, 0.1665, 0.0566], ["Ga", 0.3329, 0.4992, 0.0583], ["Ga", 0.5014, 0.8345, 0.0582], ["Ga", 0.5005, 0.3333, 0.0587], ["Ga", 0.667, 0.6677, 0.0582], ["Ga", 0.8337, 0.0001, 0.057], ["Ga", 0.6672, 0.167, 0.0575], ["Ga", 0.833, 0.4996, 0.0587], ["Ga", 0.0009, 0.8348, 0.058], ["Ga", 0.0006, 0.3333, 0.058], ["N", 0.0, 0.5, 0.0722], ["N", 0.1667, 0.8333, 0.0722], ["N", 0.0, 0.0, 0.0722], ["N", 0.1667, 0.3333, 0.0722], ["N", 0.3333, 0.6667, 0.0722], ["N", 0.3333, 0.1667, 0.0722], ["N", 0.5, 0.5, 0.0722], ["N", 0.6667, 0.8333, 0.0722], ["N", 0.5, 0.0, 0.0722], ["N", 0.6667, 0.3333, 0.0722], ["N", 0.8333, 0.6667, 0.0722], ["N", 0.8333, 0.1667, 0.0722], ["Ga", 0.0, 0.5, 0.1158], ["Ga", 0.1667, 0.8333, 0.1158], ["Ga", 0.0, 0.0, 0.1158], ["Ga", 0.1667, 0.3333, 0.1158], ["Ga", 0.3333, 0.6667, 0.1158], ["Ga", 0.3333, 0.1667, 0.1158], ["Ga", 0.5, 0.5, 0.1158], ["Ga", 0.6667, 0.8333, 0.1158], ["Ga", 0.5, 0.0, 0.1158], ["Ga", 0.6667, 0.3333, 0.1158], ["Ga", 0.8333, 0.6667, 0.1158], ["Ga", 0.8333, 0.1667, 0.1158], ["N", 0.1667, 0.6667, 0.1301], ["N", 0.3333, 1.0, 0.1301], ["N", 0.1667, 0.1667, 0.1301], ["N", 0.3333, 0.5, 0.1301], ["N", 0.5, 0.8333, 0.1301], ["N", 0.5, 0.3333, 0.1301], ["N", 0.6667, 0.6667, 0.1301], ["N", 0.8333, 1.0, 0.1301], ["N", 0.6667, 0.1667, 0.1301], ["N", 0.8333, 0.5, 0.1301], ["N", 0.0, 0.8333, 0.1301], ["N", 1.0, 0.3333, 0.1301], ["Ga", 0.1667, 0.6667, 0.1737], ["Ga", 0.3333, 1.0, 0.1737], ["Ga", 0.1667, 0.1667, 0.1737], ["Ga", 0.3333, 0.5, 0.1737], ["Ga", 0.5, 0.8333, 0.1737], ["Ga", 0.5, 0.3333, 0.1737], ["Ga", 0.6667, 0.6667, 0.1737], ["Ga", 0.8333, 1.0, 0.1737], ["Ga", 0.6667, 0.1667, 0.1737], ["Ga", 0.8333, 0.5, 0.1737], ["Ga", 0.0, 0.8333, 0.1737], ["Ga", 1.0, 0.3333, 0.1737], ["N", 0.0, 0.5, 0.1879], ["N", 0.1667, 0.8333, 0.1879], ["N", 0.0, 0.0, 0.1879], ["N", 0.1667, 0.3333, 0.1879], ["N", 0.3333, 0.6667, 0.1879], ["N", 0.3333, 0.1667, 0.1879], ["N", 0.5, 0.5, 0.1879], ["N", 0.6667, 0.8333, 0.1879], ["N", 0.5, 0.0, 0.1879], ["N", 0.6667, 0.3333, 0.1879], ["N", 0.8333, 0.6667, 0.1879], ["N", 0.8333, 0.1667, 0.1879], ["Ga", 0.0, 0.5, 0.2316], ["Ga", 0.1667, 0.8333, 0.2316], ["Ga", 0.0, 0.0, 0.2316], ["Ga", 0.1667, 0.3333, 0.2316], ["Ga", 0.3333, 0.6667, 0.2316], ["Ga", 0.3333, 0.1667, 0.2316], ["Ga", 0.5, 0.5, 0.2316], ["Ga", 0.6667, 0.8333, 0.2316], ["Ga", 0.5, 0.0, 0.2316], ["Ga", 0.6667, 0.3333, 0.2316], ["Ga", 0.8333, 0.6667, 0.2316], ["Ga", 0.8333, 0.1667, 0.2316], ["N", 0.1667, 0.6667, 0.2458], ["N", 0.3333, 1.0, 0.2458], ["N", 0.1667, 0.1667, 0.2458], ["N", 0.3333, 0.5, 0.2458], ["N", 0.5, 0.8333, 0.2458], ["N", 0.5, 0.3333, 0.2458], ["N", 0.6667, 0.6667, 0.2458], ["N", 0.8333, 1.0, 0.2458], ["N", 0.6667, 0.1667, 0.2458], ["N", 0.8333, 0.5, 0.2458], ["N", 0.0, 0.8333, 0.2458], ["N", 1.0, 0.3333, 0.2458], ["H", 0.3333, 1.0, 0.2686], ["H", 0.1667, 0.1667, 0.2686], ["H", 0.3333, 0.5, 0.2686], ["H", 0.5, 0.8333, 0.2686], ["H", 0.6667, 0.6667, 0.2686], ["H", 0.6667, 0.1667, 0.2686], ["H", 0.8333, 0.5, 0.2686], ["H", 0.0, 0.8333, 0.2686], ["H", 1.0, 0.3333, 0.2686], ["Be", 0.5198, 0.0117, 0.8921], ["Be", 0.8205, 0.8169, 0.6764], ["O", 0.6478, 0.8167, 0.9572], ["Be", 0.502, 0.9558, 0.9353], ["Be", 0.658, 0.963, 0.6762], ["O", 0.5117, 0.4939, 0.962], ["O", 0.4646, 0.8999, 0.7398], ["O", 0.5704, 0.9956, 0.8604], ["O", 0.4787, 0.6718, 0.7119], ["Be", 0.9238, 0.6415, 0.8966], ["O", 0.3769, 0.2152, 0.9597], ["Y", 0.9921, 0.1668, 0.6945], ["O", 0.8765, 0.2002, 0.9589], ["O", 0.485, 0.72, 0.8578], ["O", 0.7708, 0.3842, 0.8212], ["Be", 0.1905, 0.4723, 0.7465], ["Be", 0.9609, 0.2858, 0.7842], ["O", 0.8671, 0.2642, 0.7101], ["Be", 0.4948, 0.709, 0.9461], ["Be", 0.775, 0.4769, 0.8465], ["Be", 0.3635, 0.4459, 0.7883], ["Y", 0.2454, 0.8179, 0.7597], ["O", 0.7572, 0.939, 0.8351], ["O", 0.8532, 0.3293, 0.7672], ["O", 0.3807, 0.8721, 0.9114], ["O", 0.8587, 0.6583, 0.9621], ["O", 0.3174, 0.0124, 0.7235], ["O", 0.4813, 0.6375, 0.9164], ["O", 0.8197, 0.5134, 0.9157], ["Y", 0.1777, 0.537, 0.8049], ["Be", 0.751, 0.2176, 0.6855], ["Y", 0.08, 0.1158, 0.7667], ["O", 0.1296, 0.5877, 0.7593], ["Y", 0.7898, 0.1903, 0.833], ["Y", 0.3521, 0.8323, 0.846], ["Y", 0.1915, 0.6735, 0.9349], ["O", 0.4446, 0.2983, 0.7284], ["Be", 0.5427, 0.665, 0.679], ["Be", 0.4142, 0.5561, 0.8482], ["O", 0.0898, 0.3248, 0.7622], ["Be", 0.0643, 0.6925, 0.8574], ["O", 0.3379, 0.5225, 0.7606], ["O", 0.3606, 0.6831, 0.9615], ["O", 0.6635, 0.811, 0.6645], ["Be", 0.8409, 0.5053, 0.95], ["O", 0.9646, 0.97, 0.6677], ["Y", 0.6874, 0.6274, 0.928], ["O", 0.6643, 0.8216, 0.7548], ["Be", 0.72, 0.5333, 0.7558], ["O", 0.8117, 0.6828, 0.7724], ["O", 0.4155, 0.1708, 0.667], ["Be", 0.0722, 0.6771, 0.6779], ["O", 0.1518, 0.61, 0.8486], ["O", 0.9432, 0.9311, 0.7981], ["O", 0.6219, 0.1571, 0.7958], ["O", 0.8558, 0.285, 0.8803], ["Be", 0.1547, 0.4831, 0.6756], ["O", 0.6369, 0.0586, 0.9187], ["O", 0.0014, 0.3391, 0.8172], ["Be", 0.4594, 0.0185, 0.7226], ["O", 0.8944, 0.6255, 0.8583], ["Y", 0.3138, 0.4001, 0.9161], ["O", 0.7042, 0.3086, 0.6651], ["Be", 0.3188, 0.1579, 0.7222], ["Be", 0.1077, 0.5433, 0.8792], ["Be", 0.7841, 0.897, 0.728], ["O", 0.0148, 0.6872, 0.7089], ["O", 0.9689, 0.9514, 0.9566], ["O", 0.6232, 0.3847, 0.8615], ["Be", 0.5193, 0.3596, 0.9498], ["O", 0.1305, 0.4444, 0.8992], ["Be", 0.84, 0.9796, 0.8062], ["O", 0.3047, 0.7828, 0.8015], ["O", 0.3553, 0.5137, 0.817], ["O", 0.6567, 0.6276, 0.8792], ["O", 0.5894, 0.1455, 0.7081], ["O", 0.5307, 0.3964, 0.9145], ["Y", 0.581, 0.3832, 0.6917], ["O", 0.9234, 0.7812, 0.9099], ["Be", 0.7356, 0.328, 0.7871], ["O", 0.085, 0.8915, 0.7584], ["O", 0.8258, 0.6751, 0.6671], ["Y", 0.7297, 0.1065, 0.7499], ["Be", 0.9737, 0.8134, 0.9449], ["Be", 0.6359, 0.893, 0.859], ["Be", 0.5669, 0.7071, 0.8864], ["Be", 0.3299, 0.6165, 0.699], ["O", 0.1554, 0.8238, 0.665], ["O", 0.3815, 0.3161, 0.7854], ["O", 0.6811, 0.9457, 0.71], ["O", 0.1595, 0.8482, 0.8499], ["O", 0.334, 0.1176, 0.8448], ["O", 0.1372, 0.8293, 0.9559], ["Be", 0.552, 0.4613, 0.8787], ["Be", 0.1016, 0.1165, 0.8856], ["O", 0.4483, 0.9937, 0.9621], ["O", 0.793, 0.1145, 0.6648], ["O", 0.7071, 0.8689, 0.8899], ["O", 0.0057, 0.1663, 0.8997], ["O", 0.8371, 0.8, 0.7115], ["Y", 0.6832, 0.293, 0.9053], ["Be", 0.4982, 0.3684, 0.7595], ["Y", 0.5162, 0.2669, 0.8171], ["O", 0.4012, 0.4415, 0.8703], ["O", 0.6426, 0.3886, 0.7734], ["O", 0.9078, 0.0463, 0.7366], ["Be", 0.5119, 0.1087, 0.6763], ["Be", 0.5581, 0.8326, 0.7301], ["Be", 0.3651, 0.1644, 0.8776], ["O", 0.4616, 0.123, 0.8952], ["O", 0.1868, 0.5057, 0.7114], ["Be", 0.947, 0.8227, 0.7767], ["O", 0.3185, 0.6261, 0.6657], ["O", 0.5769, 0.5513, 0.7521], ["O", 0.5225, 0.9813, 0.6641], ["Be", 0.9939, 0.2969, 0.8915], ["O", 0.6774, 0.3678, 0.9593], ["O", 0.8613, 0.1129, 0.7899], ["Be", 0.8511, 0.6594, 0.7042], ["Be", 0.1786, 0.9934, 0.8486], ["Y", 0.9513, 0.4729, 0.7284], ["O", 0.1576, 0.3719, 0.9582], ["Y", 0.0931, 0.917, 0.7044], ["Be", 0.6879, 0.7018, 0.7635], ["Y", 0.2991, 0.0314, 0.932], ["O", 0.0754, 0.6528, 0.8949], ["Y", 0.8196, 0.0176, 0.9274], ["O", 0.0394, 0.5289, 0.6667], ["O", 0.1342, 0.3381, 0.6651], ["Be", 0.4651, 0.5817, 0.741], ["Y", 0.855, 0.8206, 0.8609], ["O", 0.0586, 0.0146, 0.8599], ["O", 0.1688, 0.1364, 0.719], ["Be", 0.0071, 0.3483, 0.955], ["O", 0.7647, 0.5148, 0.7218], ["O", 0.5181, 0.5222, 0.6674], ["O", 0.2507, 0.165, 0.8994], ["O", 0.9835, 0.4855, 0.9593]]}, "structure_after_r2scan": {"lattice_angstrom": [[9.567, 5.524, 0.0], [-9.567, 5.524, 0.0], [0.0, 0.0, 44.863]], "sites_fractional": [["Ga", 0.0014, 0.4986, 0.6254], ["Ga", 0.1675, 0.8316, 0.6248], ["Ga", 0.9982, 0.9939, 0.6264], ["Ga", 0.1637, 0.3292, 0.6254], ["Ga", 0.3309, 0.6596, 0.6251], ["Ga", 0.3452, 0.1637, 0.6277], ["Ga", 0.5019, 0.4995, 0.626], ["Ga", 0.6668, 0.8259, 0.6224], ["Ga", 0.4992, 0.9896, 0.6233], ["Ga", 0.6744, 0.3273, 0.6249], ["Ga", 0.8338, 0.6631, 0.6259], ["Ga", 0.827, 0.1578, 0.6244], ["N", 0.1681, 0.6645, 0.6105], ["N", 0.3347, 0.9961, 0.6108], ["N", 0.1713, 0.1622, 0.6141], ["N", 0.3329, 0.4934, 0.6111], ["N", 0.4982, 0.823, 0.6102], ["N", 0.5066, 0.3341, 0.6124], ["N", 0.668, 0.6609, 0.6101], ["N", 0.8341, 0.9953, 0.6104], ["N", 0.6637, 0.1592, 0.6094], ["N", 0.8362, 0.499, 0.6114], ["N", 0.9994, 0.8305, 0.6109], ["N", 0.9944, 0.328, 0.611], ["Ga", 0.167, 0.6667, 0.5675], ["Ga", 0.3332, 0.9998, 0.5676], ["Ga", 0.1677, 0.1658, 0.5688], ["Ga", 0.3336, 0.4993, 0.5677], ["Ga", 0.4992, 0.8317, 0.567], ["Ga", 0.5009, 0.3337, 0.5684], ["Ga", 0.6669, 0.6653, 0.5672], ["Ga", 0.8341, 0.9999, 0.5672], ["Ga", 0.6665, 0.1661, 0.5668], ["Ga", 0.834, 0.5004, 0.5678], ["Ga", 0.9996, 0.833, 0.5678], ["Ga", 0.999, 0.333, 0.5677], ["N", 0.0, 0.5, 0.5533], ["N", 0.1667, 0.8333, 0.5533], ["N", 0.0, 0.0, 0.5533], ["N", 0.1667, 0.3333, 0.5533], ["N", 0.3333, 0.6667, 0.5533], ["N", 0.3333, 0.1667, 0.5533], ["N", 0.5, 0.5, 0.5533], ["N", 0.6667, 0.8333, 0.5533], ["N", 0.5, 0.0, 0.5533], ["N", 0.6667, 0.3333, 0.5533], ["N", 0.8333, 0.6667, 0.5533], ["N", 0.8333, 0.1667, 0.5533], ["Ga", 0.0, 0.5, 0.5096], ["Ga", 0.1667, 0.8333, 0.5096], ["Ga", 0.0, 0.0, 0.5096], ["Ga", 0.1667, 0.3333, 0.5096], ["Ga", 0.3333, 0.6667, 0.5096], ["Ga", 0.3333, 0.1667, 0.5096], ["Ga", 0.5, 0.5, 0.5096], ["Ga", 0.6667, 0.8333, 0.5096], ["Ga", 0.5, 0.0, 0.5096], ["Ga", 0.6667, 0.3333, 0.5096], ["Ga", 0.8333, 0.6667, 0.5096], ["Ga", 0.8333, 0.1667, 0.5096], ["N", 0.1667, 0.6667, 0.4954], ["N", 0.3333, 1.0, 0.4954], ["N", 0.1667, 0.1667, 0.4954], ["N", 0.3333, 0.5, 0.4954], ["N", 0.5, 0.8333, 0.4954], ["N", 0.5, 0.3333, 0.4954], ["N", 0.6667, 0.6667, 0.4954], ["N", 0.8333, 1.0, 0.4954], ["N", 0.6667, 0.1667, 0.4954], ["N", 0.8333, 0.5, 0.4954], ["N", 0.0, 0.8333, 0.4954], ["N", 1.0, 0.3333, 0.4954], ["Ga", 0.1667, 0.6667, 0.4517], ["Ga", 0.3333, 1.0, 0.4517], ["Ga", 0.1667, 0.1667, 0.4517], ["Ga", 0.3333, 0.5, 0.4517], ["Ga", 0.5, 0.8333, 0.4517], ["Ga", 0.5, 0.3333, 0.4517], ["Ga", 0.6667, 0.6667, 0.4517], ["Ga", 0.8333, 1.0, 0.4517], ["Ga", 0.6667, 0.1667, 0.4517], ["Ga", 0.8333, 0.5, 0.4517], ["Ga", 0.0, 0.8333, 0.4517], ["Ga", 1.0, 0.3333, 0.4517], ["N", 0.0, 0.5, 0.4375], ["N", 0.1667, 0.8333, 0.4375], ["N", 0.0, 0.0, 0.4375], ["N", 0.1667, 0.3333, 0.4375], ["N", 0.3333, 0.6667, 0.4375], ["N", 0.3333, 0.1667, 0.4375], ["N", 0.5, 0.5, 0.4375], ["N", 0.6667, 0.8333, 0.4375], ["N", 0.5, 0.0, 0.4375], ["N", 0.6667, 0.3333, 0.4375], ["N", 0.8333, 0.6667, 0.4375], ["N", 0.8333, 0.1667, 0.4375], ["Ga", 0.0, 0.5, 0.3938], ["Ga", 0.1667, 0.8333, 0.3938], ["Ga", 0.0, 0.0, 0.3938], ["Ga", 0.1667, 0.3333, 0.3938], ["Ga", 0.3333, 0.6667, 0.3938], ["Ga", 0.3333, 0.1667, 0.3938], ["Ga", 0.5, 0.5, 0.3938], ["Ga", 0.6667, 0.8333, 0.3938], ["Ga", 0.5, 0.0, 0.3938], ["Ga", 0.6667, 0.3333, 0.3938], ["Ga", 0.8333, 0.6667, 0.3938], ["Ga", 0.8333, 0.1667, 0.3938], ["N", 0.1667, 0.6667, 0.3796], ["N", 0.3333, 1.0, 0.3796], ["N", 0.1667, 0.1667, 0.3796], ["N", 0.3333, 0.5, 0.3796], ["N", 0.5, 0.8333, 0.3796], ["N", 0.5, 0.3333, 0.3796], ["N", 0.6667, 0.6667, 0.3796], ["N", 0.8333, 1.0, 0.3796], ["N", 0.6667, 0.1667, 0.3796], ["N", 0.8333, 0.5, 0.3796], ["N", 0.0, 0.8333, 0.3796], ["N", 1.0, 0.3333, 0.3796], ["H", 0.3333, 1.0, 0.3568], ["H", 0.1667, 0.1667, 0.3568], ["H", 0.3333, 0.5, 0.3568], ["H", 0.5, 0.8333, 0.3568], ["H", 0.6667, 0.6667, 0.3568], ["H", 0.6667, 0.1667, 0.3568], ["H", 0.8333, 0.5, 0.3568], ["H", 0.0, 0.8333, 0.3568], ["H", 1.0, 0.3333, 0.3568], ["Ga", 0.9987, 0.5031, 0.0019], ["Ga", 0.1633, 0.8392, 0.9991], ["Ga", 0.9963, 0.9988, 0.997], ["Ga", 0.1694, 0.341, 0.9984], ["Ga", 0.3383, 0.6712, 0.0021], ["Ga", 0.3384, 0.1774, 0.0004], ["Ga", 0.5018, 0.5034, 0.0022], ["Ga", 0.6655, 0.8358, 0.9992], ["Ga", 0.494, 0.0029, 0.0009], ["Ga", 0.6668, 0.3368, 0.0002], ["Ga", 0.8348, 0.6696, 0.0026], ["Ga", 0.8358, 0.1727, 0.9996], ["N", 0.168, 0.6728, 0.0131], ["N", 0.3273, 0.0045, 0.0147], ["N", 0.1643, 0.1695, 0.0119], ["N", 0.3341, 0.5025, 0.0152], ["N", 0.5028, 0.8401, 0.015], ["N", 0.5035, 0.3375, 0.0161], ["N", 0.6688, 0.6727, 0.0149], ["N", 0.8328, 0.0033, 0.0129], ["N", 0.6665, 0.1691, 0.0133], ["N", 0.8332, 0.5013, 0.0156], ["N", 0.0006, 0.8382, 0.015], ["N", 0.0019, 0.3381, 0.015], ["Ga", 0.1668, 0.668, 0.0576], ["Ga", 0.332, 0.0005, 0.0579], ["Ga", 0.1657, 0.1667, 0.0565], ["Ga", 0.3328, 0.4994, 0.0582], ["Ga", 0.5013, 0.8347, 0.0581], ["Ga", 0.5006, 0.3335, 0.0586], ["Ga", 0.6669, 0.6678, 0.0581], ["Ga", 0.8335, 0.0002, 0.0569], ["Ga", 0.667, 0.1672, 0.0574], ["Ga", 0.8329, 0.4996, 0.0585], ["Ga", 0.0008, 0.8349, 0.0579], ["Ga", 0.0006, 0.3336, 0.058], ["N", 0.0, 0.5, 0.0722], ["N", 0.1667, 0.8333, 0.0722], ["N", 0.0, 0.0, 0.0722], ["N", 0.1667, 0.3333, 0.0722], ["N", 0.3333, 0.6667, 0.0722], ["N", 0.3333, 0.1667, 0.0722], ["N", 0.5, 0.5, 0.0722], ["N", 0.6667, 0.8333, 0.0722], ["N", 0.5, 0.0, 0.0722], ["N", 0.6667, 0.3333, 0.0722], ["N", 0.8333, 0.6667, 0.0722], ["N", 0.8333, 0.1667, 0.0722], ["Ga", 0.0, 0.5, 0.1158], ["Ga", 0.1667, 0.8333, 0.1158], ["Ga", 0.0, 0.0, 0.1158], ["Ga", 0.1667, 0.3333, 0.1158], ["Ga", 0.3333, 0.6667, 0.1158], ["Ga", 0.3333, 0.1667, 0.1158], ["Ga", 0.5, 0.5, 0.1158], ["Ga", 0.6667, 0.8333, 0.1158], ["Ga", 0.5, 0.0, 0.1158], ["Ga", 0.6667, 0.3333, 0.1158], ["Ga", 0.8333, 0.6667, 0.1158], ["Ga", 0.8333, 0.1667, 0.1158], ["N", 0.1667, 0.6667, 0.1301], ["N", 0.3333, 1.0, 0.1301], ["N", 0.1667, 0.1667, 0.1301], ["N", 0.3333, 0.5, 0.1301], ["N", 0.5, 0.8333, 0.1301], ["N", 0.5, 0.3333, 0.1301], ["N", 0.6667, 0.6667, 0.1301], ["N", 0.8333, 1.0, 0.1301], ["N", 0.6667, 0.1667, 0.1301], ["N", 0.8333, 0.5, 0.1301], ["N", 0.0, 0.8333, 0.1301], ["N", 1.0, 0.3333, 0.1301], ["Ga", 0.1667, 0.6667, 0.1737], ["Ga", 0.3333, 1.0, 0.1737], ["Ga", 0.1667, 0.1667, 0.1737], ["Ga", 0.3333, 0.5, 0.1737], ["Ga", 0.5, 0.8333, 0.1737], ["Ga", 0.5, 0.3333, 0.1737], ["Ga", 0.6667, 0.6667, 0.1737], ["Ga", 0.8333, 1.0, 0.1737], ["Ga", 0.6667, 0.1667, 0.1737], ["Ga", 0.8333, 0.5, 0.1737], ["Ga", 0.0, 0.8333, 0.1737], ["Ga", 1.0, 0.3333, 0.1737], ["N", 0.0, 0.5, 0.1879], ["N", 0.1667, 0.8333, 0.1879], ["N", 0.0, 0.0, 0.1879], ["N", 0.1667, 0.3333, 0.1879], ["N", 0.3333, 0.6667, 0.1879], ["N", 0.3333, 0.1667, 0.1879], ["N", 0.5, 0.5, 0.1879], ["N", 0.6667, 0.8333, 0.1879], ["N", 0.5, 0.0, 0.1879], ["N", 0.6667, 0.3333, 0.1879], ["N", 0.8333, 0.6667, 0.1879], ["N", 0.8333, 0.1667, 0.1879], ["Ga", 0.0, 0.5, 0.2316], ["Ga", 0.1667, 0.8333, 0.2316], ["Ga", 0.0, 0.0, 0.2316], ["Ga", 0.1667, 0.3333, 0.2316], ["Ga", 0.3333, 0.6667, 0.2316], ["Ga", 0.3333, 0.1667, 0.2316], ["Ga", 0.5, 0.5, 0.2316], ["Ga", 0.6667, 0.8333, 0.2316], ["Ga", 0.5, 0.0, 0.2316], ["Ga", 0.6667, 0.3333, 0.2316], ["Ga", 0.8333, 0.6667, 0.2316], ["Ga", 0.8333, 0.1667, 0.2316], ["N", 0.1667, 0.6667, 0.2458], ["N", 0.3333, 1.0, 0.2458], ["N", 0.1667, 0.1667, 0.2458], ["N", 0.3333, 0.5, 0.2458], ["N", 0.5, 0.8333, 0.2458], ["N", 0.5, 0.3333, 0.2458], ["N", 0.6667, 0.6667, 0.2458], ["N", 0.8333, 1.0, 0.2458], ["N", 0.6667, 0.1667, 0.2458], ["N", 0.8333, 0.5, 0.2458], ["N", 0.0, 0.8333, 0.2458], ["N", 1.0, 0.3333, 0.2458], ["H", 0.3333, 1.0, 0.2686], ["H", 0.1667, 0.1667, 0.2686], ["H", 0.3333, 0.5, 0.2686], ["H", 0.5, 0.8333, 0.2686], ["H", 0.6667, 0.6667, 0.2686], ["H", 0.6667, 0.1667, 0.2686], ["H", 0.8333, 0.5, 0.2686], ["H", 0.0, 0.8333, 0.2686], ["H", 1.0, 0.3333, 0.2686], ["Be", 0.5161, 0.015, 0.892], ["Be", 0.8183, 0.8194, 0.6763], ["O", 0.6465, 0.8181, 0.9573], ["Be", 0.4986, 0.9571, 0.935], ["Be", 0.653, 0.9636, 0.6764], ["O", 0.5086, 0.4957, 0.962], ["O", 0.4607, 0.9032, 0.7405], ["O", 0.5668, 0.9992, 0.8604], ["O", 0.4731, 0.6719, 0.7117], ["Be", 0.9213, 0.6453, 0.8966], ["O", 0.3765, 0.2164, 0.9598], ["Y", 0.9881, 0.1704, 0.6957], ["O", 0.8747, 0.2031, 0.9589], ["O", 0.4826, 0.7234, 0.858], ["O", 0.7686, 0.3889, 0.8211], ["Be", 0.1849, 0.4731, 0.7466], ["Be", 0.9563, 0.2874, 0.784], ["O", 0.8576, 0.2628, 0.7104], ["Be", 0.4934, 0.7107, 0.9462], ["Be", 0.7734, 0.4804, 0.8468], ["Be", 0.3593, 0.4491, 0.7888], ["Y", 0.2378, 0.8177, 0.7594], ["O", 0.7536, 0.9425, 0.8357], ["O", 0.8485, 0.3308, 0.7674], ["O", 0.3775, 0.875, 0.9111], ["O", 0.8574, 0.661, 0.962], ["O", 0.3097, 0.0117, 0.7238], ["O", 0.4793, 0.6404, 0.9164], ["O", 0.8176, 0.5165, 0.9157], ["Y", 0.1724, 0.5404, 0.805], ["Be", 0.7469, 0.2199, 0.6848], ["Y", 0.0708, 0.1141, 0.7672], ["O", 0.1248, 0.5874, 0.7592], ["Y", 0.7861, 0.1929, 0.833], ["Y", 0.3496, 0.8359, 0.8456], ["Y", 0.1909, 0.6771, 0.9347], ["O", 0.4377, 0.2963, 0.7291], ["Be", 0.5453, 0.6657, 0.6798], ["Be", 0.4107, 0.5594, 0.8485], ["O", 0.0826, 0.3235, 0.7613], ["Be", 0.0628, 0.698, 0.8577], ["O", 0.3326, 0.524, 0.7608], ["O", 0.3586, 0.6837, 0.9614], ["O", 0.6615, 0.8114, 0.6646], ["Be", 0.8393, 0.5083, 0.9499], ["O", 0.9616, 0.973, 0.6679], ["Y", 0.685, 0.6292, 0.9278], ["O", 0.6569, 0.8204, 0.7546], ["Be", 0.7147, 0.5334, 0.7552], ["O", 0.8063, 0.6825, 0.7716], ["O", 0.4092, 0.1673, 0.6665], ["Be", 0.067, 0.6784, 0.6782], ["O", 0.1486, 0.6142, 0.8489], ["O", 0.9356, 0.9288, 0.7987], ["O", 0.618, 0.1602, 0.7959], ["O", 0.8541, 0.2906, 0.8803], ["Be", 0.1483, 0.484, 0.6754], ["O", 0.633, 0.0613, 0.9186], ["O", 0.9974, 0.3407, 0.817], ["Be", 0.4535, 0.0214, 0.7239], ["O", 0.8926, 0.6298, 0.8584], ["Y", 0.3119, 0.4029, 0.9161], ["O", 0.7069, 0.3162, 0.6652], ["Be", 0.3108, 0.157, 0.7232], ["Be", 0.1033, 0.5469, 0.8795], ["Be", 0.7764, 0.8965, 0.7279], ["O", 0.0103, 0.6883, 0.7093], ["O", 0.9666, 0.9537, 0.9567], ["O", 0.621, 0.388, 0.8616], ["Be", 0.5169, 0.3622, 0.9499], ["O", 0.1281, 0.4499, 0.8997], ["Be", 0.8351, 0.9809, 0.8067], ["O", 0.2983, 0.7845, 0.8011], ["O", 0.3501, 0.5171, 0.8174], ["O", 0.6541, 0.6307, 0.8791], ["O", 0.5785, 0.1446, 0.7075], ["O", 0.528, 0.3987, 0.9146], ["Y", 0.5748, 0.3769, 0.6923], ["O", 0.9198, 0.7842, 0.9102], ["Be", 0.7315, 0.3309, 0.7873], ["O", 0.0782, 0.8926, 0.7586], ["O", 0.8267, 0.6799, 0.6668], ["Y", 0.723, 0.1067, 0.7506], ["Be", 0.9705, 0.8161, 0.945], ["Be", 0.6328, 0.897, 0.8594], ["Be", 0.5646, 0.7102, 0.8864], ["Be", 0.3245, 0.614, 0.6986], ["O", 0.1515, 0.8253, 0.6653], ["O", 0.3802, 0.3214, 0.7861], ["O", 0.6741, 0.9462, 0.71], ["O", 0.1578, 0.8532, 0.8501], ["O", 0.3303, 0.1224, 0.8448], ["O", 0.136, 0.8323, 0.9559], ["Be", 0.5492, 0.4644, 0.8786], ["Be", 0.0991, 0.121, 0.886], ["O", 0.4453, 0.9936, 0.9621], ["O", 0.7876, 0.1153, 0.6649], ["O", 0.7036, 0.8719, 0.8903], ["O", 0.0032, 0.171, 0.8999], ["O", 0.8298, 0.7995, 0.7113], ["Y", 0.6799, 0.2962, 0.9052], ["Be", 0.4931, 0.3706, 0.7598], ["Y", 0.5135, 0.2716, 0.8173], ["O", 0.3986, 0.4444, 0.8704], ["O", 0.6386, 0.3906, 0.7732], ["O", 0.9002, 0.0444, 0.7367], ["Be", 0.4938, 0.0954, 0.677], ["Be", 0.5515, 0.8341, 0.7303], ["Be", 0.3618, 0.1684, 0.8777], ["O", 0.4583, 0.1265, 0.8951], ["O", 0.1811, 0.5043, 0.7112], ["Be", 0.9407, 0.8225, 0.777], ["O", 0.3085, 0.6239, 0.6655], ["O", 0.5703, 0.5509, 0.7514], ["O", 0.5158, 0.977, 0.664], ["Be", 0.992, 0.3018, 0.8915], ["O", 0.6758, 0.3717, 0.9592], ["O", 0.8565, 0.1135, 0.7899], ["Be", 0.8459, 0.6595, 0.704], ["Be", 0.1756, 0.9979, 0.8489], ["Y", 0.9457, 0.4728, 0.7286], ["O", 0.1556, 0.3727, 0.9582], ["Y", 0.0854, 0.9174, 0.7049], ["Be", 0.682, 0.7016, 0.7629], ["Y", 0.2969, 0.0344, 0.9318], ["O", 0.0732, 0.6583, 0.8951], ["Y", 0.816, 0.0205, 0.9274], ["O", 0.0335, 0.5302, 0.6667], ["O", 0.1275, 0.3381, 0.6649], ["Be", 0.4586, 0.5823, 0.7409], ["Y", 0.8524, 0.8247, 0.8612], ["O", 0.0553, 0.018, 0.8606], ["O", 0.1623, 0.1375, 0.7194], ["Be", 0.0057, 0.3508, 0.9549], ["O", 0.7591, 0.5146, 0.7214], ["O", 0.5177, 0.5225, 0.6677], ["O", 0.2479, 0.1686, 0.8998], ["O", 0.9822, 0.4879, 0.9592]]}, "definitions": "The barrier for holes is the channel's valence edge less the insulator's, and that for electrons is the insulator's conduction edge less the channel's. By our own rule, the glass's valence edge passes over one filled level for every 20 anions, which in oxides usually puts it 0.2 to 0.7 eV under the highest, and with nitrogen can put it further. Its conduction edge passes over up to as many empty levels that are spread over fewer than ten atoms.", "run_times": ["r²SCAN and HSE06 on the channel's crystal (4 atoms): 11 s on 16 vCPUs (Intel Xeon).", "melt, quench and vibrations of the glass with PET-MAD, 6 runs (129 atoms): 2,192 to 3,341 s each on 4 vCPUs (AMD EPYC).", "r²SCAN relaxation of the glass in the DFT code, 6 runs (129 atoms): 73 to 225 s each on 16 vCPUs (AMD EPYC, Intel Xeon).", "levels of the glass in the DFT code, once with HSE06 and twice with dielectric-dependent PBE0, 6 runs (129 atoms): 179 to 435 s each on 16 vCPUs (AMD EPYC, Intel Xeon).", "melt and quench of the insulator on the channel with PET-MAD, 10 runs (306 atoms): 1,515 to 4,765 s each on 16 vCPUs (AMD EPYC).", "r²SCAN relaxation of the stack in the DFT code, 10 runs (396 atoms): 305 to 445 s each on 16 vCPUs (AMD EPYC)."]}